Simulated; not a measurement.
{"formula": "Zr3CuGa3", "space_group": "C2/m", "property": "Bader charges", "method": {"name": "r²SCAN, with Bader's analysis of the density", "program": "our DFT code", "known_error": "In our tests on over 100 crystals, our DFT code's and VASP's mean charges of an element differed by 0.01 e in the median, and by about 0.3 e at most, in perchlorates, where our DFT code's match a calculation with all the electrons."}, "notes": ["Sites are numbered by element in the order of the structure's list, and are given only where an element's atoms differ by 0.05 e or more.", "A Bader charge is not an oxidation state: in a salt it's usually smaller, and in an alloy it also counts how the atoms share the space.", "Our own script averages the atoms' charges, and gives any maximum of the density on a bond between two like atoms of a non-metal or metalloid to those atoms.", "Electrons between the atoms, as in an electride, count as an atom's unless the density has a maximum there."], "caution": "The crystal's structure or ground state is in some doubt; see the notes after the results.", "values": {"mean_charges_e": {"Zr": 1.39, "Cu": -0.77, "Ga": -1.13}, "charges_of_unlike_sites_e": {"Zr1": 1.45, "Zr2": 1.35, "Zr3": 1.37, "Ga1": -0.68, "Ga2": -1.4, "Ga3": -1.32}, "mean_basin_volumes_Å3": {"Zr": 16.2, "Cu": 16.1, "Ga": 20.5}}, "structure": {"cell": {"a": 10.107, "b": 4.01, "c": 13.218, "beta": 109.65}, "sites": [["Zr", "4i", 0.0258, 0, 0.3772], ["Zr", "4i", 0.1055, 0, 0.9215], ["Zr", "4i", 0.2407, 0, 0.2248], ["Cu", "4i", 0.2613, 0, 0.6068], ["Ga", "4i", 0.3659, 0, 0.4548], ["Ga", "4i", 0.3838, 0, 0.9255], ["Ga", "4i", 0.4731, 0, 0.7683]], "relaxed_in": "r²SCAN", "starting_structure": "a calculated one from the Alexandria database"}, "ground_state": {"method": "r²SCAN", "program": "our DFT code", "energy_above_hull_meV_per_atom": 13, "magnetic_order": "ferromagnetic", "kind_of_order_is_decided_in_this_method": false}, "notes_on_the_results": {"notes": ["The remaining notes are on the crystal's structure and ground state.", "The magnetic order is undecided, since the lowest states are too close to rank with confidence. DFT often gives a metal weak moments that the real one lacks, so this one's may not be real."]}, "run_times": {"this_property": ["Our DFT code, r²SCAN single point with Bader charges (14 atoms, 441 k-points, spin-polarised): 88 s on 16 vCPUs (AMD EPYC)."]}}